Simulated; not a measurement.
{"formula": "C8H5CoKO5", "space_group": "C2/c", "property": "band gap", "method": {"name": "HSE06, without phonons or spin–orbit coupling", "program": "dft", "known_error": "In our tests on 44 magnetic insulators of 3d metals, HSE06 missed the measured gap, mostly an edge of absorption, by 0.7 eV on average, and was usually too wide."}, "notes": ["HSE06's band edges were sought on its k-mesh, at points where the ground state's bands lie at or near their edges, and where its own levels pointed to a narrower gap. So a place that symmetry doesn't fix is usually taken from those bands, and is only rough.", "Excitations within a partly filled d shell can absorb light far below this gap.", "Coordinates of k are in the reciprocal axes of the conventional cell.", "The remaining notes are on the crystal's structure and ground state.", "r²SCAN+rVV10 can choose the wrong magnetic order, or give one to a crystal that really has none."], "structure": {"cell": {"a": 20.344, "b": 6.419, "c": 13.196, "beta": 95.32}, "sites": [["K", "8f", 0.0633, 0.5064, 0.387], ["Co", "4a", 0, 0, 0], ["Co", "4e", 0, 0.0763, 0.25], ["H", "8f", 0.0877, 0.015, 0.3817], ["H", "8f", 0.1813, 0.0761, 0.9124], ["H", "8f", 0.1879, 0.2911, 0.3548], ["H", "8f", 0.2034, 0.0604, 0.6795], ["H", "8f", 0.219, 0.2024, 0.0762], ["C", "8f", 0.0848, 0.2456, 0.6535], ["C", "8f", 0.0962, 0.3062, 0.1201], ["C", "8f", 0.1509, 0.3443, 0.6461], ["C", "8f", 0.1554, 0.4455, 0.1194], ["C", "8f", 0.2075, 0.2214, 0.6564], ["C", "8f", 0.2159, 0.3647, 0.0976], ["C", "8f", 0.228, 0.0105, 0.8948], ["C", "8f", 0.232, 0.1954, 0.3638], ["O", "8f", 0.0419, 0.2742, 0.579], ["O", "8f", 0.0481, 0.0947, 0.3869], ["O", "8f", 0.0634, 0.3196, 0.1969], ["O", "8f", 0.0771, 0.1363, 0.7305], ["O", "8f", 0.0843, 0.1871, 0.0448]], "relaxed_in": "r²SCAN+rVV10", "starting_structure": "a measured one from the Crystallography Open Database"}, "values": {"band_gap_eV": 3.34, "gap_type": "direct", "valence_top_at": "near k = (1, 0.19, 0)", "conduction_bottom_at": "near k = (1, 0.19, 0)", "least_direct_gap_eV": 3.34}, "ground_state": {"method": "r²SCAN+rVV10", "program": "dft", "energy_above_hull_meV_per_atom": 154, "band_gap_eV": 1.47, "magnetic_order": "ferrimagnetic"}, "notes_on_the_results": {"notes": ["Both edges belong to the spin of the positive moments.", "The valence bands are as high at the zone-boundary point k = (0.5, 0.5, 0), to within 0.01 eV.", "The remaining notes are on the crystal's structure and ground state.", "Its opposed Co moments are equal, as in an antiferromagnet, and it counts as ferrimagnetic only because no symmetry relates their sites."]}, "run_times": {"this_property": ["HSE06 single point with band energies (80 atoms, 12 k-points, bands at 4 k-points, spin-polarised): 2.6 min on 32 vCPUs (AMD EPYC)."]}}